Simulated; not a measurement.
{"formula": "AgMn2Cl6", "space_group": "P-31m", "property": "electric field gradients and quadrupole couplings", "method": {"name": "r²SCAN+U (U = 1.7 eV on Mn)", "program": "dft", "known_error": "In our tests on 74 crystals, none a known magnet or with a U, 83 quadrupole couplings lay typically 10% from the measured ones, but small ones can be far off, and in four salts with nearly degenerate d orbitals Fe's Mössbauer splittings were mostly 1.6 to 3 times too large."}, "notes": ["The gradients are for atoms at rest. Vzz is the tensor's principal value of largest size. A coupling is the size of eQVzz/h, for the isotope's tabulated quadrupole moment Q (Stone, IAEA, INDC(NDS)-0833, 2021).", "The gradients are those of the magnetic state, whose order, uneven filling of the orbitals or slight distortion can give a site a gradient or an asymmetry that the structure's symmetry forbids. Where it makes a site's atoms differ, the largest is given. An NQR line leaves out the hyperfine field of that order, which would split it.", "The remaining notes are on the crystal's structure and ground state.", "r²SCAN+U can choose the wrong magnetic order, or give one to a crystal that really has none."], "caution": "Some of these results are doubtful; see the notes after them.", "values": {"sites": {"Ag": {"Vzz_1e21_V_per_m2": -1.79, "asymmetry": 0.0}, "Mn": {"Vzz_1e21_V_per_m2": 0.24, "asymmetry": 0.0, "isotope": "55Mn", "quadrupole_coupling_size_MHz": 1.88, "highest_NQR_line_MHz": 0.565}, "Cl": {"Vzz_1e21_V_per_m2": -12.2, "asymmetry": 0.73, "Vzz_axis": "at 83° to its shortest bond (to Mn)", "isotope": "35Cl", "quadrupole_coupling_size_MHz": 24.0, "highest_NQR_line_MHz": 13.0}}}, "structure": {"cell": {"a": 6.326, "c": 5.848}, "sites": [["Ag", "1a", 0, 0, 0], ["Mn", "2d", "1/3", "2/3", 0.5], ["Cl", "6k", 0.3464, 0, 0.2609]], "relaxed_in": "r²SCAN+U (U = 1.7 eV on Mn)", "starting_structure": "a calculated one from the Alexandria database"}, "ground_state": {"method": "r²SCAN+U", "program": "dft", "energy_above_hull_meV_per_atom": 13, "magnetic_order": "ferromagnetic"}, "notes_on_the_results": {"notes": ["By Löwdin's projections, Cl's p orbital along the axis of Vzz holds 1.96 electrons, and the two across it 1.81 each on average. These counts move charge from anions to cations, so they compare only between sites with like neighbours, and to about 0.03 electron. In our tests an imbalance of under 0.2 electron followed the gradient poorly.", "At Ag and Mn, a coarser mesh of k-points may change the gradient by up to a quarter, or by 0.04 × 10²¹ V/m² where it is small.", "The remaining notes are on the crystal's structure and ground state.", "The Mn ions lie on a symmetry axis and, by a rough count from the net moment, may have their d level partly filled. Uniform strains that split it led to no clearly lower state, but no run started from a Jahn–Teller distortion that alternates from ion to ion. So r²SCAN+U could have missed a gap that needs such a distortion, or an order of the orbitals or charges.", "The electrons with a U may settle in several states, and this is the lowest that a search found in this cell.", "The crystal comes out as a metal with its U, which suits insulators: a U favours moments, and an order of charges or orbitals that would open a gap can be missed."]}, "run_times": {"this_property": ["r²SCAN+U single point with electric field gradients, 2 runs (9 atoms, spin-polarised): 31 s (1,100 k-points) and 53 s (2,366 k-points) on 16 vCPUs (Intel Xeon).", "r²SCAN+U single point (9 atoms, 576 k-points, spin-polarised): 20 s on 16 vCPUs (Intel Xeon).", "Together these used 28 vCPU-minutes."]}}